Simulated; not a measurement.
{"formula": "NaTl2SbCl6", "space_group": "P2_1/c", "property": "electric field gradients and quadrupole couplings", "method": {"name": "r²SCAN+rVV10", "program": "dft", "known_error": "In our tests on 74 crystals, 83 quadrupole couplings of various elements lay typically 10% from the measured ones, and within 25% four times in five, though small ones can be far off."}, "notes": ["The gradients are for atoms at rest. Vzz is the tensor's principal value of largest size. A coupling is the size of eQVzz/h, for the isotope's tabulated quadrupole moment Q (Stone, IAEA, INDC(NDS)-0833, 2021). A site's number counts its element's sites in the structure's order.", "Spin–orbit coupling is left out, which can move the gradients at and beside Tl and Sb. In our tests it moved some heavy elements' by next to nothing, and Bi's in Bi₂Se₃ by over half.", "We haven't compared a gradient at Tl with measurement, so the known error doesn't cover it.", "The remaining notes are on the crystal's structure and ground state.", "Without spin–orbit coupling, the gap in r²SCAN+rVV10 of a halide of Tl or Pb is typically about 10% too narrow.", "With spin–orbit coupling a gap in r²SCAN+rVV10 is usually too narrow, so it needn't be nearer the real one than the gap without."], "caution": "Some of these results are doubtful; see the notes after them.", "structure": {"cell": {"a": 7.057, "b": 7.611, "c": 12.543, "beta": 123.6}, "sites": [["Na", "2a", 0, 0, 0], ["Tl", "4e", 0.2225, 0.078, 0.7505], ["Sb", "2d", 0.5, 0, 0.5], ["Cl", "4e", 0.1466, 0.1867, 0.4579], ["Cl", "4e", 0.2768, 0.7001, 0.4583], ["Cl", "4e", 0.3425, 0.0143, 0.2531]], "relaxed_in": "r²SCAN+rVV10", "starting_structure": "a calculated one from the Open Quantum Materials Database"}, "values": {"sites": {"Na": {"Vzz_1e21_V_per_m2": 0.157, "asymmetry": 0.95, "isotope": "23Na", "quadrupole_coupling_size_MHz": 0.395, "highest_NQR_line_MHz": 0.225}, "Tl": {"Vzz_1e21_V_per_m2": -3.29, "asymmetry": 0.44}, "Sb": {"Vzz_1e21_V_per_m2": -0.69, "asymmetry": 0.62, "isotope": "121Sb", "quadrupole_coupling_size_MHz": 9.07, "highest_NQR_line_MHz": 2.56}, "Cl1": {"Vzz_1e21_V_per_m2": 9.17, "asymmetry": 0.05, "Vzz_axis": "towards a neighbouring Sb", "isotope": "35Cl", "quadrupole_coupling_size_MHz": 18.1, "highest_NQR_line_MHz": 9.06}, "Cl2": {"Vzz_1e21_V_per_m2": 10.1, "asymmetry": 0.12, "Vzz_axis": "towards a neighbouring Sb", "isotope": "35Cl", "quadrupole_coupling_size_MHz": 19.9, "highest_NQR_line_MHz": 9.96}, "Cl3": {"Vzz_1e21_V_per_m2": 9.21, "asymmetry": 0.27, "Vzz_axis": "towards a neighbouring Sb", "isotope": "35Cl", "quadrupole_coupling_size_MHz": 18.2, "highest_NQR_line_MHz": 9.21}}}, "ground_state": {"method": "r²SCAN+rVV10", "program": "dft", "energy_above_hull_meV_per_atom": 18, "magnetic_order": "none"}, "notes_on_the_results": {"notes": ["By Löwdin's projections, Cl1's p orbital along the axis of Vzz holds 1.72 electrons, and the two across it 1.88 each on average; Cl2's p orbital along the axis of Vzz holds 1.71 electrons, and the two across it 1.89 each on average; Cl3's p orbital along the axis of Vzz holds 1.72 electrons, and the two across it 1.88 each on average. These counts move charge from anions to cations, so they compare only between sites with like neighbours, and to about 0.03 electron. In our tests an imbalance of under 0.2 electron followed the gradient poorly.", "Where the asymmetry is near 1, Vzz's sign and axis say little."]}, "run_times": {"this_property": ["r²SCAN+rVV10 single point with electric field gradients (20 atoms, 72 k-points): 17 s on 16 vCPUs (Intel Xeon).", "r²SCAN+rVV10 single point (20 atoms, 72 k-points): 10 s on 16 vCPUs (AMD EPYC).", "Together these used 7.2 vCPU-minutes."]}}